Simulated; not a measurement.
{"film": "hydrogenated amorphous silicon nitride (SiN:H) with 20% H", "gas": "CO₂", "method": "Plane-wave PAW DFT in VASP 6.6.1, at Γ, in fixed periodic cells with one neutral molecule or atom of the gas. The learned potential PET-MAD-S 1.6, with D3, proposed the sites and paths, and chose the optimiser's steps. Any structure here was then relaxed on r²SCAN+rVV10's own forces, with a cutoff of 400 eV and VASP's standard PAW datasets for most non-metals. Those settings also gave the vibrations, and leave multiple bonds such as N₂'s about 1% too long. Energies are single points at those structures, with more accurate datasets and a cutoff of 600 eV, in r²SCAN+rVV10, rev-vdW-DF2, PBE0-D3(BJ) and r²SCAN. The last lacks long-range dispersion, and any of them may prefer another site or path than the first's. Spin is assumed to be absent. Energies have no zero-point or thermal term, unless they say so.", "cells": "The film is modelled by 5 periodic cells, with no surface, which were chosen from 12 for a low energy and a wide gap. Each was built from chosen groups, with no dangling bond, by Wooten, Winer and Weaire's bond switching on our own rough springs, at a chosen 2.5 g/cm³, so its chemistry is assumed, and a deposited film has more defects. The learned potential PET-MAD-S 1.6 then relaxed each, with or without a brief anneal, and kept whichever of 40 or more local disturbances lowered it, and r²SCAN+rVV10 relaxed it to zero stress. Relaxing them left one twofold N, in the fourth. This case tried 5 of them, with their atoms relaxed again in VASP.", "check_against_measurements": "This case has no verdict of its own. r²SCAN+rVV10's medians, with zero-point energy, were compared with measurements by marks that were set beforehand. For He, Ne, H₂, O₂, Ar and N₂ in plain, melt-quenched amorphous SiO₂ they're 0.07 eV from silica glass's heats of solution on average, and five bind too strongly. That passes the mark of 0.1 eV, but is 64% of their mean size, so it shows little more than that they're small. SiO₂ of ordinary density that was built by bond switching does the same.", "known_errors": "These are in r²SCAN+rVV10, with percentages of the values' mean size. A case's cells scatter by 0.12 eV (33%) on average, as a standard deviation, so a median of five is itself rough. In cells of 22 films, nearly all of light elements, eight k-points, relaxing at the final settings, or single points in a second code (our DFT code) each moved the value by at most 0.006 eV (under 2%) on average, as did eight copies of the cell with one molecule, in the learned potential. A harder search from another seed found a site more than 0.05 eV lower in 1 of 30 cells, by 0.38 eV (57% of that one).", "film_alone": {"atoms_in_a_cell": {"Si": 44, "N": 62, "H": 26}, "density_g_per_cm3": 2.52, "median_gap_at_Γ_eV": {"r²SCAN+rVV10": 4.0, "rev-vdW-DF2": 3.49, "PBE0-D3(BJ)": 5.73, "r²SCAN": 4.16}}, "definitions": "A cell's energy of solution is that of moving one molecule or atom from the vacuum to the lowest site found in that cell, and is negative where it binds. The gas has to stay whole, with no new covalent bond, though it may bind to a metal's ion, and H₂O, NH₃, HF and H₂ to any cation. The potential relaxed it from dozens of starts in each cell, and r²SCAN+rVV10 from the lowest few of those. A real film also has rare sites that cells so small lack, which could hold the first of a gas more tightly. The gas's vibrations are harmonic, with the film held. One whose force constant is negative or under 0.05 eV/Å² is listed as soft, and is raised to that wherever it's used. The film's strain energy is that of its atoms as they stand, with the gas taken away, minus the relaxed film's. Two of the film's atoms count as bonded up to 0.33 Å beyond their covalent radii's sum, but not a metal to a metal, Si or Ge, nor two cations that only share an edge. A bond is listed as broken or made only if their distance also changes by more than 0.5 Å.", "cells_with_a_value": 5, "doubts": ["Some of these results are doubtful; see the notes after them."], "free_gas_in_r²SCAN+rVV10": {"bonds_Å": [1.168, 1.168], "wavenumbers_per_cm": [650, 650, 1350, 2420]}, "median_energy_of_solution_eV": {"r²SCAN+rVV10": -0.24, "rev-vdW-DF2": -0.06, "PBE0-D3(BJ)": -0.18, "r²SCAN": 0.17}, "methods_with_dispersion_agree": {"on_the_sign": true, "spread_eV": 0.18, "as_a_percent_of_r²SCAN+rVV10's": 75}, "r²SCAN+rVV10's_median_with_the_gas's_zero-point_energy_eV": -0.21, "by_cell": {"cell 1": {"energy_above_the_free_gas_eV": {"r²SCAN+rVV10": -0.24, "rev-vdW-DF2": -0.06, "PBE0-D3(BJ)": -0.18, "r²SCAN": 0.17}, "r²SCAN+rVV10": {"zero-point_energy_above_the_free_gas's_eV": 0.03, "gas's_wavenumbers_per_cm": [110, 120, 150, 170, 200, 550, 590, 1350, 2400], "gas's_bonds_Å": [1.165, 1.172], "nearest_contacts_Å": "O···H 2.07, O···H 2.23, O···H 2.26, C···H 2.27, O···H 2.47, O···H 2.49", "gas's_Bader_charge": -0.07, "from_its_centre_to_the_untouched_film's_nearest_atom_Å": 2.11, "film's_largest_move_Å": "H 0.57", "film's_strain_energy_eV": 0.12, "film's_bonds_changed": "none", "gas's_atoms_from_its_centre_Å": "C 0.01 -0.03 0.00; O -0.38 -0.18 1.09; O 0.38 0.20 -1.09", "film's_atoms_within_4_Å_of_that_centre": "H 2.05 0.52 0.85; H -2.08 -1.56 -0.09; H -0.25 2.54 -0.65; N 0.54 -2.61 -0.21; H -0.37 -2.66 0.24; H -2.82 0.50 0.31; N -1.22 2.74 -0.42; H -1.20 1.37 2.47; H 0.43 -1.41 2.80; Si 3.08 -0.51 0.76; H 0.83 0.41 -3.10; N -1.86 1.22 -2.67; Si -2.50 2.11 -1.33; N -3.38 1.01 -0.37; H 2.81 2.17 -0.32; N -2.00 1.97 2.28; N 2.57 -1.92 1.67; N 3.38 -0.91 -0.91; H -1.76 -1.56 2.87; H 2.72 1.50 -2.04; Si 1.86 -3.15 0.73; Si -1.63 3.26 1.16; Si 0.61 -3.36 -1.76; H 2.68 0.26 2.92"}}, "cell 2": {"energy_above_the_free_gas_eV": {"r²SCAN+rVV10": 0.3, "rev-vdW-DF2": 0.54, "PBE0-D3(BJ)": 0.31, "r²SCAN": 0.74}, "r²SCAN+rVV10": {"zero-point_energy_above_the_free_gas's_eV": 0.04, "gas's_wavenumbers_per_cm": [120, 130, 170, 220, 270, 460, 610, 1350, 2410], "gas's_bonds_Å": [1.164, 1.169], "nearest_contacts_Å": "O···H 2.11, O···H 2.12, O···H 2.48, C···N 2.52, O···N 2.65, C···H 2.72", "gas's_Bader_charge": -0.1, "from_its_centre_to_the_untouched_film's_nearest_atom_Å": 1.85, "film's_largest_move_Å": "H 0.89", "film's_strain_energy_eV": 0.29, "film's_bonds_changed": "none", "gas's_atoms_from_its_centre_Å": "C 0.00 -0.01 -0.02; O 0.06 0.95 -0.68; O -0.05 -0.94 0.69", "film's_atoms_within_4_Å_of_that_centre": "N -1.57 -1.10 -1.66; N 2.26 1.05 1.08; H -2.33 -1.06 -0.97; H -0.69 2.35 1.22; N -0.23 1.91 2.02; H -2.29 0.50 1.63; H -1.35 2.25 -1.57; H 1.35 2.25 -1.72; Si -1.38 0.86 2.74; N 2.87 -0.20 -1.47; Si 2.99 1.31 -0.45; N 2.75 -1.70 0.96; Si -1.85 0.22 -2.83; Si -1.07 -2.82 -1.56; Si 1.47 2.30 2.03; Si 2.91 -0.25 1.96; N -1.56 1.95 -2.52; N 2.20 2.59 -1.27; N 0.59 -3.03 -2.15; N -0.95 -0.56 3.65; N 0.78 -2.49 2.78; N -1.26 -3.62 0.05; Si 3.41 -1.69 -0.68; N 1.98 -0.14 3.38; Si 1.90 -3.07 1.55"}}, "cell 3": {"energy_above_the_free_gas_eV": {"r²SCAN+rVV10": 0.37, "rev-vdW-DF2": 0.58, "PBE0-D3(BJ)": 0.34, "r²SCAN": 0.78}, "r²SCAN+rVV10": {"zero-point_energy_above_the_free_gas's_eV": 0.04, "gas's_wavenumbers_per_cm": [70, 150, 170, 180, 240, 570, 590, 1360, 2410], "gas's_bonds_Å": [1.167, 1.168], "nearest_contacts_Å": "O···H 1.97, C···H 2.11, O···H 2.26, O···H 2.27, O···H 2.31, O···H 2.43", "gas's_Bader_charge": -0.08, "from_its_centre_to_the_untouched_film's_nearest_atom_Å": 1.74, "film's_largest_move_Å": "H 0.64", "film's_strain_energy_eV": 0.36, "film's_bonds_changed": "none", "gas's_atoms_from_its_centre_Å": "C -0.01 -0.01 0.00; O 0.10 0.15 1.15; O -0.09 -0.15 -1.15", "film's_atoms_within_4_Å_of_that_centre": "H 1.27 -1.67 0.21; H 1.02 1.47 -1.31; H -2.48 0.28 -0.38; N 1.31 2.28 -0.75; H -1.19 2.27 0.96; N -2.75 -0.67 -0.61; H -0.55 -2.24 -1.87; N -1.41 2.62 0.02; H -1.43 0.28 2.82; H -1.41 0.56 -2.92; H 2.81 0.28 2.03; Si -0.02 3.44 -0.69; Si 1.86 -3.00 0.35; H 0.17 1.13 3.38; N -1.64 -2.39 2.09; N 2.06 0.31 -3.06; Si -2.27 -0.91 2.82; N 2.76 1.14 2.58; Si 3.10 2.33 -0.87; N -2.41 0.56 -3.12"}}, "cell 4": {"energy_above_the_free_gas_eV": {"r²SCAN+rVV10": -0.66, "rev-vdW-DF2": -0.58, "PBE0-D3(BJ)": -0.65, "r²SCAN": -0.33}, "r²SCAN+rVV10": {"zero-point_energy_above_the_free_gas's_eV": 0.02, "gas's_wavenumbers_per_cm": [40, 60, 70, 90, 120, 610, 630, 1350, 2400], "gas's_bonds_Å": [1.167, 1.171], "nearest_contacts_Å": "O···H 2.23, O···H 2.33, O···H 2.43, O···H 2.56, O···H 2.72, O···H 2.81", "gas's_Bader_charge": -0.03, "from_its_centre_to_the_untouched_film's_nearest_atom_Å": 2.26, "film's_largest_move_Å": "H 1.32", "film's_strain_energy_eV": 0.05, "film's_bonds_changed": "none", "gas's_atoms_from_its_centre_Å": "C 0.02 0.01 0.01; O 0.05 -0.75 0.89; O -0.06 0.75 -0.90", "film's_atoms_within_4_Å_of_that_centre": "H -1.51 -2.47 0.67; H -0.42 2.97 0.31; N 1.70 1.98 1.59; H 1.03 -0.09 -2.90; H 2.83 1.43 -0.84; N 3.23 0.64 -0.33; H -0.19 2.80 -1.77; H 2.51 -2.00 1.39; N -0.13 -2.72 -2.39; H -1.71 2.68 1.80; Si 3.31 1.26 1.28; H -0.09 -3.40 -1.62; H 0.58 -1.93 3.28; N 0.05 3.83 0.57; N 1.34 -0.75 -3.60; N -1.92 -3.26 1.16"}}, "cell 5": {"energy_above_the_free_gas_eV": {"r²SCAN+rVV10": -0.65, "rev-vdW-DF2": -0.59, "PBE0-D3(BJ)": -0.63, "r²SCAN": -0.32}, "r²SCAN+rVV10": {"zero-point_energy_above_the_free_gas's_eV": 0.02, "gas's_wavenumbers_per_cm": [50, 60, 60, 80, 110, 620, 620, 1360, 2410], "gas's_bonds_Å": [1.168, 1.169], "nearest_contacts_Å": "O···H 2.14, O···H 2.27, C···H 2.63, O···H 2.94, O···H 3.08, O···H 3.09", "gas's_Bader_charge": -0.03, "from_its_centre_to_the_untouched_film's_nearest_atom_Å": 2.61, "film's_largest_move_Å": "H 0.12", "film's_strain_energy_eV": 0.01, "film's_bonds_changed": "none", "gas's_atoms_from_its_centre_Å": "C -0.01 0.00 0.00; O 0.10 1.12 0.31; O -0.10 -1.12 -0.31", "film's_atoms_within_4_Å_of_that_centre": "H -2.17 0.48 -1.41; H 1.49 2.73 -0.48; N -2.15 -0.68 2.20; H -0.57 -3.19 -0.56; H -0.46 0.69 -3.24; H 2.40 1.54 -2.58; Si -1.78 0.50 3.39; H 1.36 -3.36 1.43; Si -2.79 1.51 -2.27; H 2.43 2.50 1.82; H -1.67 -2.38 -2.64; H -0.67 3.05 2.39; Si -1.73 -2.24 2.75; N -0.14 0.48 3.95"}}}, "notes_on_the_results": {"doubts": ["The gas broke up or bonded to the film in 244 of the learned potential's 676 relaxations to a site. Those runs are left out. Many starts force it into tight places, so that share isn't a likelihood. Such a reaction could hold it more tightly, or carry it through in another form."]}, "run_times": ["r²SCAN+rVV10 relaxation and vibrations of the free gas, in VASP (3 atoms): 608 s on 16 vCPUs (Intel Xeon).", "single points in r²SCAN+rVV10, then rev-vdW-DF2, then r²SCAN, then PBE0-D3(BJ), in VASP, 11 runs (3 to 135 atoms): 222 to 2,034 s each on 16 vCPUs (AMD EPYC, Intel Xeon).", "r²SCAN+rVV10 relaxation of the film alone, in VASP, 5 runs (132 atoms): 137 to 334 s each on 16 vCPUs (AMD EPYC, Intel Xeon).", "the search for sites and paths with the learned potential PET-MAD-S 1.6, 5 runs (135 atoms): 1,525 to 1,845 s each on 16 vCPUs (AMD EPYC, Intel Xeon).", "r²SCAN+rVV10 relaxation of the gas at a site, in VASP, 14 runs (135 atoms): 173 to 809 s each on 16 vCPUs (AMD EPYC, Intel Xeon).", "single points in r²SCAN+rVV10, in VASP, 5 runs (132 atoms): 198 to 354 s each on 16 vCPUs (AMD EPYC, Intel Xeon).", "r²SCAN+rVV10 vibrations of the gas in the held film, in VASP, 5 runs (135 atoms): 798 to 1,364 s each on 16 vCPUs (AMD EPYC, Intel Xeon)."]}